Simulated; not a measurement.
{"formula": "BaIn2Te4", "space_group": "I422", "property": "relaxed structure and formation energy", "method": {"name": "r²SCAN+rVV10", "program": "dft"}, "notes": ["A learned potential took the relaxation's first steps, and DFT finished it. No distortion of lower symmetry was looked for, except any that an order of spins or orbitals brings, so the crystal may be unstable against one.", "The values with spin–orbit coupling rest on a further run, with no atom moved. All the others leave it out.", "The hull is built from a list of measured and predicted phases of these elements, in the same method. Most of those were relaxed by a learned potential and then loosely by DFT, which in a few left the potential's cell as it was.", "The formation energy is relative to bcc Ba, fcc In and trigonal Te.", "The relaxed crystal is itself among the listed phases, one from the Materials Project.", "Without spin–orbit coupling, a narrow gap in r²SCAN+rVV10 of a compound of Sb, Te, Hg or Tl can be too wide as well as too narrow.", "With spin–orbit coupling a gap in r²SCAN+rVV10 is usually too narrow, so it needn't be nearer the real one than the gap without."], "structure": {"cell": {"a": 8.57, "c": 7.121}, "sites": [["Ba", "2a", 0, 0, 0], ["In", "4c", 0, 0.5, 0], ["Te", "8j", 0.32, 0.82, 0.25]], "relaxed_in": "r²SCAN+rVV10", "before_relaxation": {"source": "a calculated one from the Materials Project", "space_group": "I422", "cell": {"a": 8.718, "c": 7.178}, "sites": [["Ba", "2a", 0, 0, 0], ["In", "4c", 0, 0.5, 0], ["Te", "8j", 0.3236, 0.8236, 0.25]]}}, "values": {"formation_energy_eV_per_atom": -0.948, "energy_above_hull_meV_per_atom": 12, "cohesive_energy_eV_per_atom": 3.45, "band_gap_eV": 1.17, "gap_is_direct": false, "least_direct_gap_eV": 1.45, "density_g_per_cm3": 5.57, "volume_Å3_per_atom": 37.36, "magnetic_order": "none", "formation_energy_with_spin_orbit_eV_per_atom": -0.943, "band_gap_with_spin_orbit_eV": 0.96, "least_direct_gap_with_spin_orbit_eV": 1.42, "dimensions_of_bonding": 3, "is_polar": false, "nearest_neighbours_Å": {"In–Te": 2.82, "Ba–Te": 3.62}, "neighbours": {"Ba": "8 Te at 3.62 Å", "In": "4 Te at 2.82 Å [InTe₄ tetrahedron, angles 102 to 114°]", "Te": "2 In at 2.82 Å (78° apart) and 2 Ba at 3.62 Å"}, "shortest_distances_of_other_pairs_Å": {"In–In": 3.56}, "lowest_mixture_of_other_formulas": [{"formula": "In2Te3", "space_group": "Cc", "share_of_atoms": 0.714, "formation_energy_eV_per_atom": -0.42, "structure_is_from": "our own calculations"}, {"formula": "BaTe", "space_group": "Fm-3m", "share_of_atoms": 0.286, "formation_energy_eV_per_atom": -2.114, "structure_is_from": "the Materials Project"}], "energy_above_that_mixture_meV_per_atom": -44}, "notes_on_the_results": {"notes": ["Through its 8 Te, Ba shares edges with 4 In, and corners with 8 Ba and 8 In. Through its 4 Te, In shares edges with 2 Ba and 2 In, and corners with 4 Ba.", "The crystal lies 12 meV per atom above another structure of this formula, one from the Materials Project in space group Cccm. That structure has a formation energy of −0.959 eV per atom and 37.7 Å³ per atom, and is listed with 14 atoms in its primitive cell. On its own mesh of k-points, that structure's gap is 1.4 eV in r²SCAN+rVV10. The Materials Project or the COD lists a sample in that space group.", "No moments survive from a start with parallel spins.", "The band gap is indirect, from Γ to the zone-boundary point k = (1, 0, 0). The least direct gap lies at the zone-boundary point k = (1, 0, 0). Here k is in the reciprocal axes of the conventional cell."], "on_the_method": {"known_error": "On compounds with a large volume per atom in our tests, it missed measured formation enthalpies by 0.06 eV per atom and volumes by 1.7% on average. Its competing phases and elements may have used any of our builds. Put on one zero, their energies agreed within 0.13 meV per atom in nine of ten, but about one magnetic run in fifty ended in another state."}}, "run_times": {"relaxation_and_ground_state": ["The learned potential PET-MAD, first guess at the structure, which DFT may not use (7 atoms): 12 s on 4 vCPUs (AMD EPYC).", "r²SCAN+rVV10 single point, 2 runs (7 atoms): 7 s (3×3×3 k-mesh) and 13 s (32 k-points, spin-polarised) on 4 vCPUs (AMD EPYC).", "r²SCAN+rVV10 relaxation (7 atoms, 32 k-points, 6 steps): 17 s on 4 vCPUs (AMD EPYC).", "r²SCAN+rVV10 relaxation (7 atoms, 144 k-points, 4 steps): 12 s on 16 vCPUs (AMD EPYC).", "r²SCAN+rVV10 single point with band energies, 2 runs (7 atoms, 32 k-points): 7 s (bands at 6 k-points) and 12 s (bands at 36 k-points) on 4 vCPUs (AMD EPYC).", "r²SCAN+rVV10+SOC single point with band energies (7 atoms, 3×3×3 k-mesh, bands at 9 k-points): 21 s on 4 vCPUs (AMD EPYC).", "r²SCAN+rVV10+SOC single point with band energies (7 atoms, 3×3×3 k-mesh, with a search for the band edges over many further k-points): 11 s on 16 vCPUs (AMD EPYC).", "Together these used 12 vCPU-minutes."]}}